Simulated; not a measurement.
{"formula": "Y5InAl2", "space_group": "I4/mcm", "property": "relaxed structure and formation energy", "method": {"name": "r²SCAN", "program": "dft", "known_error": "On alloys and other crystals with few anions or none in our tests, it missed measured formation enthalpies by 0.05 eV per atom and volumes by 1.5% on average. Its competing phases and elements may have used any of our builds. Put on one zero, their energies agreed within 0.13 meV per atom in nine of ten, but about one magnetic run in fifty ended in another state."}, "notes": ["A learned potential took the relaxation's first steps, and DFT finished it. No distortion of lower symmetry was looked for, except any that an order of spins or orbitals brings, so the crystal may be unstable against one.", "The hull is built from a list of measured and predicted phases of these elements, in the same method. Most of those were relaxed by a learned potential and then loosely by DFT, which in a few left the potential's cell as it was.", "In our tests the cohesive energies of 22 transition metals missed by 0.4 eV per atom on average, and a compound carries its elements' errors in proportion.", "The states at the Fermi level are averaged over about 0.1 eV.", "A label such as Y1 counts that element's sites, in the structure's order.", "The formation energy is relative to hcp Y (ferromagnetic in r²SCAN, unlike the real metal; the moments lower that metal by about 40 meV per Y atom), tetragonal In and fcc Al.", "Our list of phases has no other structure of this formula, so none was compared."], "caution": "Some of these results are doubtful; see the notes after them.", "structure": {"cell": {"a": 7.887, "c": 14.349}, "sites": [["Y", "4c", 0, 0, 0], ["Y", "16l", 0.1681, 0.6681, 0.145], ["In", "4a", 0, 0, 0.25], ["Al", "8h", 0.3787, 0.8787, 0]], "relaxed_in": "r²SCAN", "before_relaxation": {"source": "a calculated one from the Alexandria database", "space_group": "I4/mcm", "cell": {"a": 7.864, "c": 14.405}, "sites": [["Y", "4c", 0, 0, 0], ["Y", "16l", 0.1679, 0.6679, 0.1457], ["In", "4a", 0, 0, 0.25], ["Al", "8h", 0.378, 0.878, 0]]}}, "values": {"formation_energy_eV_per_atom": -0.451, "energy_above_hull_meV_per_atom": 0, "cohesive_energy_eV_per_atom": 4.22, "band_gap_eV": 0.0, "states_at_fermi_level_per_eV_per_atom": 0.58, "unenhanced_sommerfeld_coefficient_mJ_per_K2_per_mol_of_atoms": 1.37, "density_g_per_cm3": 4.56, "volume_Å3_per_atom": 27.89, "magnetic_order": "ferromagnetic", "kind_of_order_is_decided_in_this_method": false, "net_moment_μB_per_formula_unit": 1.33, "dimensions_of_bonding": 3, "is_polar": false, "nearest_neighbours_Å": {"Al–Al": 2.71, "Y–Al": 3.11, "Y–In": 3.3}, "neighbours": {"Y1": "4 Al at 3.14 Å, 2 In at 3.59 Å and 8 Y at 3.60 Å", "Y2": "3 Al (2 at 3.11 and 1 at 3.14 Å), 2 In at 3.30 Å and 6 Y at 3.52 to 4.01 Å", "In": "10 Y (8 at 3.30 and 2 at 3.59 Å)", "Al": "1 Al at 2.71 Å and 8 Y (4 at 3.11 and 4 at 3.14 Å)"}, "lowest_mixture_of_other_formulas": [{"formula": "Y12InAl7", "space_group": "I4/mcm", "share_of_atoms": 0.714, "formation_energy_eV_per_atom": -0.431, "structure_is_by_analogy": true}, {"formula": "Y2In", "space_group": "P6_3/mmc", "share_of_atoms": 0.268, "formation_energy_eV_per_atom": -0.495, "structure_is_from": "the Materials Project"}, {"formula": "Y", "share_of_atoms": 0.018}], "energy_above_that_mixture_meV_per_atom": -10}, "notes_on_the_results": {"notes": ["A rougher run with slight opposed spins ended close enough in energy to parallel spins that those may not be the lowest, so the kind of order isn't decided.", "DFT often gives a metal weak moments that the real one lacks, so this one's may not be real."]}, "run_times": {"relaxation_and_ground_state": ["The learned potential PET-MAD, first guess at the structure, which DFT may not use (16 atoms): 14 s on 4 vCPUs (AMD EPYC).", "r²SCAN single point, 8 runs (16 atoms): from 11 s (75 k-points, light settings) to 90 s (75 k-points, spin-polarised, light settings) on 4 vCPUs (AMD EPYC), summing to 4.6 min.", "r²SCAN single point, 4 runs (16 atoms, spin-polarised): from 24 s (200 k-points) to 37 s (75 k-points, light settings) on 16 vCPUs (AMD EPYC), summing to 2.0 min.", "r²SCAN relaxation, 2 runs (16 atoms, 5×5×5 k-mesh): 13 s (4 steps) and 38 s (spin-polarised, 6 steps) on 16 vCPUs (AMD EPYC).", "r²SCAN single point with band energies (16 atoms, 200 k-points, bands at 70 k-points, spin-polarised): 44 s on 16 vCPUs (AMD EPYC).", "Together these used 77 vCPU-minutes."]}}